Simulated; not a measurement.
{"formula": "Ta6Ni16Si7", "space_group": "Fm-3m", "property": "phonon spectrum", "method": {"name": "harmonic phonons by finite displacements in r²SCAN", "program": "The DFT code for the forces and phonopy 4.13 for the interpolation, with our own scripts for the force constants and sums", "known_error": "In our tests on crystals that r²SCAN makes metals without moments, the entropy at 298 K was typically 2% from the measured one and at worst 13% too low (13 crystals), the highest optical frequency at Γ, without any longitudinal shift, typically 4% and at worst 14% (14), and the zone's boundary wasn't tested."}, "notes": ["The force constants are from frozen waves at 3 distinct wavevectors, on a superlattice that is at least 15 Å across.", "The electrons are smeared by 0.15 eV, which weakens any anomaly that comes from the Fermi surface.", "The sums over the modes are given whether or not the crystal survives to each temperature, and leave out anharmonicity, thermal expansion and the electrons' part.", "The k-points can move a metal's low modes far: in our tests a denser mesh raised one by half in one metal, and made a large imaginary one real in another.", "An instability that the Fermi surface causes between the calculated wavevectors could be missed, as could a weak one to a uniform strain.", "The Debye temperature is that of a Debye spectrum with the same mean frequency, and can lie far from the usual one, which rests on the sound waves.", "The dispersion's lines are in the reciprocal axes of the conventional cell, and run from Γ up to the wave that doubles the primitive cell. A point with * is interpolated, which is least sure for the lowest branches, and can make a real mode imaginary.", "The values leave out spin–orbit coupling."], "structure": {"cell": {"a": 11.142}, "sites": [["Ta", "24e", 0.2962, 0, 0], ["Ni", "32f", 0.1167, 0.1167, 0.1167], ["Ni", "32f", 0.3325, 0.3325, 0.3325], ["Si", "4a", 0, 0, 0], ["Si", "24d", 0, 0.25, 0.25]], "relaxed_in": "r²SCAN", "starting_structure": "a calculated one from the Materials Project"}, "values": {"has_imaginary_modes": false, "highest_frequency_cm-1": 459, "optical_frequencies_at_gamma_cm-1": [94, 94, 113, 113, 113, 119, 119, 119, 120, 120, 120, 123, 123, 123, 137, 149, 149, 149, 154, 154, 164, 164, 164, 170, 170, 170, 180, 180, 180, 188, 188, 188, 191, 191, 195, 195, 195, 211, 211, 211, 214, 215, 215, 223, 223, 223, 223, 224, 224, 224, 229, 229, 229, 255, 255, 255, 273, 280, 280, 293, 293, 293, 303, 310, 310, 310, 321, 321, 321, 375, 375, 375, 393, 393, 393, 430, 430, 430, 444, 458, 458, 458, 459, 459], "frequencies_at_zone_boundary_cm-1": {"L": [78, 78, 79, 79, 105, 105, 112, 113, 113, 116, 116, 119, 119, 121, 124, 124, 124, 129, 151, 151, 161, 162, 162, 163, 164, 164, 166, 166, 171, 171, 171, 173, 181, 181, 184, 196, 196, 197, 197, 197, 204, 207, 207, 214, 217, 219, 220, 220, 224, 224, 233, 234, 234, 241, 241, 242, 254, 254, 256, 268, 270, 270, 270, 283, 283, 283, 313, 313, 313, 320, 320, 337, 373, 381, 381, 391, 391, 393, 432, 432, 434, 452, 452, 458, 458, 458, 458], "X": [85, 85, 85, 91, 91, 101, 102, 110, 110, 116, 116, 118, 121, 121, 128, 129, 130, 135, 150, 155, 155, 157, 158, 158, 163, 167, 174, 174, 179, 183, 183, 185, 186, 190, 190, 191, 191, 193, 193, 193, 199, 199, 205, 207, 218, 221, 222, 222, 224, 226, 234, 239, 239, 243, 243, 249, 252, 257, 261, 261, 263, 263, 263, 269, 280, 283, 311, 315, 315, 319, 319, 338, 375, 386, 386, 387, 387, 393, 432, 432, 433, 452, 455, 455, 456, 456, 458]}, "dispersion_cm-1": {"(ζ, 0, 0)": {"ζ = 0": [0, 0, 0, 94, 94, 113, 113, 113, 119, 119, 119, 120, 120, 120, 123, 123, 123, 137, 149, 149, 149, 154, 154, 163, 163, 163, 170, 170, 170, 180, 180, 180, 188, 188, 188, 191, 191, 195, 195, 195, 211, 211, 211, 214, 215, 215, 223, 223, 223, 223, 223, 223, 223, 229, 229, 229, 255, 255, 255, 273, 280, 280, 293, 293, 293, 303, 310, 310, 310, 321, 321, 321, 375, 375, 375, 393, 393, 393, 430, 430, 430, 444, 458, 458, 458, 459, 459], "ζ = 1/2*": [50, 50, 84, 90, 96, 109, 109, 114, 114, 116, 118, 118, 120, 122, 122, 124, 127, 133, 152, 152, 155, 158, 161, 161, 163, 165, 166, 171, 171, 174, 178, 184, 184, 186, 186, 189, 190, 192, 195, 195, 202, 211, 211, 211, 212, 218, 218, 222, 227, 227, 228, 228, 237, 238, 240, 240, 253, 253, 256, 264, 276, 282, 282, 283, 283, 285, 311, 313, 313, 320, 320, 333, 374, 379, 379, 392, 392, 393, 431, 431, 432, 447, 457, 457, 457, 458, 459], "ζ = 1": [85, 85, 85, 91, 91, 101, 102, 110, 110, 116, 116, 118, 121, 121, 128, 129, 130, 135, 150, 155, 155, 157, 158, 158, 163, 167, 174, 174, 179, 183, 183, 185, 186, 190, 190, 191, 191, 193, 193, 193, 199, 199, 205, 207, 218, 221, 222, 222, 224, 226, 234, 239, 239, 243, 243, 249, 252, 257, 261, 261, 263, 263, 263, 269, 280, 283, 311, 315, 315, 319, 319, 338, 375, 386, 386, 387, 387, 393, 432, 432, 433, 452, 455, 455, 456, 456, 458]}, "(ζ, ζ, 0)": {"ζ = 0": [0, 0, 0, 94, 94, 113, 113, 113, 119, 119, 119, 120, 120, 120, 123, 123, 123, 137, 149, 149, 149, 154, 154, 163, 163, 163, 170, 170, 170, 180, 180, 180, 188, 188, 188, 191, 191, 195, 195, 195, 211, 211, 211, 214, 215, 215, 223, 223, 223, 223, 223, 223, 223, 229, 229, 229, 255, 255, 255, 273, 280, 280, 293, 293, 293, 303, 310, 310, 310, 321, 321, 321, 375, 375, 375, 393, 393, 393, 430, 430, 430, 444, 458, 458, 458, 459, 459], "ζ = 1/2*": [67, 68, 89, 92, 104, 106, 109, 110, 112, 114, 115, 116, 120, 122, 123, 127, 128, 130, 151, 152, 159, 160, 161, 162, 162, 163, 168, 169, 171, 174, 175, 179, 181, 182, 187, 191, 193, 197, 198, 198, 204, 206, 206, 215, 215, 219, 225, 226, 226, 226, 226, 229, 232, 234, 246, 248, 248, 256, 259, 267, 269, 271, 275, 275, 282, 284, 312, 313, 314, 319, 320, 338, 373, 381, 381, 390, 391, 393, 431, 432, 433, 450, 455, 456, 458, 458, 458], "ζ = 1": [85, 85, 85, 91, 91, 101, 102, 110, 110, 116, 116, 118, 121, 121, 128, 129, 130, 135, 150, 155, 155, 157, 158, 158, 163, 167, 174, 174, 179, 183, 183, 185, 186, 190, 190, 191, 191, 193, 193, 193, 199, 199, 205, 207, 218, 221, 222, 222, 224, 226, 234, 239, 239, 243, 243, 249, 252, 257, 261, 261, 263, 263, 263, 269, 280, 283, 311, 315, 315, 319, 319, 338, 375, 386, 386, 387, 387, 393, 432, 432, 433, 452, 455, 455, 456, 456, 458]}, "(ζ, ζ, ζ)": {"ζ = 0": [0, 0, 0, 94, 94, 113, 113, 113, 119, 119, 119, 120, 120, 120, 123, 123, 123, 137, 149, 149, 149, 154, 154, 163, 163, 163, 170, 170, 170, 180, 180, 180, 188, 188, 188, 191, 191, 195, 195, 195, 211, 211, 211, 214, 215, 215, 223, 223, 223, 223, 223, 223, 223, 229, 229, 229, 255, 255, 255, 273, 280, 280, 293, 293, 293, 303, 310, 310, 310, 321, 321, 321, 375, 375, 375, 393, 393, 393, 430, 430, 430, 444, 458, 458, 458, 459, 459], "ζ = 1/4*": [43, 43, 76, 92, 92, 111, 111, 115, 115, 115, 118, 118, 118, 121, 122, 122, 124, 133, 150, 150, 156, 158, 158, 161, 161, 162, 174, 174, 174, 176, 176, 177, 181, 181, 181, 191, 191, 192, 197, 197, 208, 210, 210, 217, 217, 217, 221, 222, 222, 222, 223, 230, 230, 235, 235, 241, 254, 254, 256, 274, 275, 275, 280, 288, 288, 290, 312, 312, 312, 321, 321, 331, 374, 378, 378, 392, 392, 393, 431, 431, 432, 447, 456, 458, 458, 459, 459], "ζ = 1/2": [78, 78, 79, 79, 105, 105, 112, 113, 113, 116, 116, 119, 119, 121, 124, 124, 124, 129, 151, 151, 161, 162, 162, 163, 164, 164, 166, 166, 171, 171, 171, 173, 181, 181, 184, 196, 196, 197, 197, 197, 204, 207, 207, 214, 217, 219, 220, 220, 224, 224, 233, 234, 234, 241, 241, 242, 254, 254, 256, 268, 270, 270, 270, 283, 283, 283, 313, 313, 313, 320, 320, 337, 373, 381, 381, 391, 391, 393, 432, 432, 434, 452, 452, 458, 458, 458, 458]}}, "density_of_states": {"bin_width_cm-1": 25, "percent_of_modes": [0, 0, 1, 4, 12, 4, 13, 12, 10, 9, 7, 4, 6, 1, 1, 6, 0, 4, 6]}, "mean_frequency_cm-1": 233, "mean_frequency_by_element_cm-1": {"Ta": 123, "Ni": 222, "Si": 354}, "debye_temperature_of_the_mean_frequency_K": 448, "widest_gap_cm-1": 37, "branch_groups": [{"branches": 18, "range_cm-1": [0, 137], "kinetic_energy_percent": {"Ta": 84, "Ni": 13}}, {"branches": 48, "range_cm-1": [149, 303], "kinetic_energy_percent": {"Ni": 86}}, {"branches": 6, "range_cm-1": [310, 341], "kinetic_energy_percent": {"Si": 78, "Ni": 20}}, {"branches": 6, "range_cm-1": [373, 393], "kinetic_energy_percent": {"Si": 79, "Ni": 19}}, {"branches": 3, "range_cm-1": [430, 434], "kinetic_energy_percent": {"Si": 76, "Ni": 24}}, {"branches": 6, "range_cm-1": [444, 459], "kinetic_energy_percent": {"Si": 82, "Ni": 18}}], "zero_point_energy_meV_per_atom": 43.4, "vibrational_free_energy_meV_per_atom": {"50 K": 43, "100 K": 41, "200 K": 28, "298 K": 6, "600 K": -104, "1000 K": -308}, "vibrational_entropy_J_per_K_mol_atoms": {"50 K": 1.5, "100 K": 6.7, "200 K": 17.8, "298 K": 26.1, "600 K": 42.5, "1000 K": 55.0}, "isochoric_heat_capacity_J_per_K_mol_atoms": {"50 K": 4.0, "100 K": 11.8, "200 K": 19.5, "298 K": 22.1, "600 K": 24.2, "1000 K": 24.7}, "isochoric_specific_heat_at_298_K_J_per_g_K": 0.289, "mean_on_site_force_constant_N_per_m": {"Ta": 179, "Ni": 188, "Si": 222}, "rms_displacement_along_one_axis_at_298_K_Å": {"Ta": 0.059, "Ni": 0.062, "Si": 0.062}, "rms_displacement_along_one_axis_at_0_K_Å": {"Ta": 0.029, "Ni": 0.038, "Si": 0.044}}, "ground_state": {"method": "r²SCAN", "program": "dft", "energy_above_hull_meV_per_atom": 0, "magnetic_order": "none"}, "notes_on_the_results": {"notes": ["The zone's boundary is listed only where a wave doubles the cell. The softest mode there has 66% of its kinetic energy on Ta and 29% on Ni, and moves the atoms mostly across the wavevector."]}, "run_times": {"this_property": ["r²SCAN single point (29 atoms, 128 k-points): 33 s on 4 vCPUs (AMD EPYC).", "r²SCAN single point, 28 runs: from 44 s (29 atoms, 128 k-points) to 2.2 min (58 atoms, 64 k-points) on 16 vCPUs (AMD EPYC), summing to 40 min.", "phonopy, phonon spectrum and thermal properties from given force constants (29 atoms): 4 s on 4 vCPUs (Intel Xeon).", "phonopy, phonon density of states from given force constants (29 atoms): 3 s on 4 vCPUs (Intel Xeon).", "phonopy, phonon dispersion from given force constants (29 atoms): 2 s on 4 vCPUs (Intel Xeon).", "Together these used 11 vCPU-hours."]}}